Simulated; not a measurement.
{"formula": "SrAl2Ge2O8", "space_group": "P-3", "property": "relaxed structure and formation energy", "method": {"name": "r²SCAN", "program": "dft", "known_error": "On oxides and halides in our tests, it missed measured formation enthalpies by 0.07 eV per atom and volumes by 1% on average. Its competing phases and elements may have used any of our builds. Put on one zero, their energies agreed within 0.13 meV per atom in nine of ten, but about one magnetic run in fifty ended in another state."}, "notes": ["A learned potential took the relaxation's first steps, and DFT finished it. No distortion of lower symmetry was looked for, except any that an order of spins or orbitals brings, so the crystal may be unstable against one.", "The hull is built from a list of measured and predicted phases of these elements, in the same method. Most of those were relaxed by a learned potential and then loosely by DFT, which in a few left the potential's cell as it was.", "A label such as O1 counts that element's sites, in the structure's order.", "The formation energy is relative to fcc Sr (ferromagnetic in r²SCAN, unlike the real metal; the moments lower that metal by about 8 meV per Sr atom), fcc Al, diamond Ge and O₂ molecules.", "The gap in r²SCAN is typically 20 to 30% too narrow, by our tests."], "caution": "Some of these results are doubtful; see the notes after them.", "structure": {"cell": {"a": 5.314, "c": 7.766}, "sites": [["Sr", "1a", 0, 0, 0], ["Al", "2d", "1/3", "2/3", 0.2815], ["Ge", "2d", "1/3", "2/3", 0.7194], ["O", "2d", "1/3", "2/3", 0.5006], ["O", "6g", -0.0007, 0.392, 0.1964]], "relaxed_in": "r²SCAN", "before_relaxation": {"source": "a calculated one, made by putting other elements into a structure from the Materials Project or the Crystallography Open Database and relaxing it with the learned potential PET-OMat", "space_group": "P-3", "cell": {"a": 5.357, "c": 7.923}, "sites": [["Sr", "1a", 0, 0, 0], ["Al", "2d", "1/3", "2/3", 0.2839], ["Ge", "2d", "1/3", "2/3", 0.7172], ["O", "2d", "1/3", "2/3", 0.5006], ["O", "6g", 0.0001, 0.3907, 0.1983]]}}, "values": {"formation_energy_eV_per_atom": -2.668, "energy_above_hull_meV_per_atom": 12, "cohesive_energy_eV_per_atom": 5.7, "band_gap_eV": 4.56, "gap_is_direct": false, "least_direct_gap_eV": 4.68, "density_g_per_cm3": 3.63, "volume_Å3_per_atom": 14.61, "magnetic_order": "none", "dimensions_of_bonding": 3, "is_polar": false, "nearest_neighbours_Å": {"Al–O": 1.7, "Ge–O": 1.7, "Sr–O": 2.58}, "neighbours": {"Sr": "6 O at 2.58 Å [SrO₆ octahedron]", "Al": "4 O (1 at 1.70 and 3 at 1.77 Å) [AlO₄ tetrahedron]", "Ge": "4 O (1 at 1.70 and 3 at 1.76 Å) [GeO₄ tetrahedron]", "O1": "1 Ge at 1.70 Å and 1 Al at 1.70 Å (Ge–O–Al 180°)", "O2": "1 Ge at 1.76 Å, 1 Al at 1.77 Å (Ge–O–Al 121°) and 1 Sr at 2.58 Å"}, "shortest_distances_of_other_pairs_Å": {"Al–Ge": 3.07, "Sr–Ge": 3.76, "Sr–Al": 3.77}, "lowest_mixture_of_other_formulas": [{"formula": "Sr3Al2Ge4O14", "space_group": "P3", "share_of_atoms": 0.59, "formation_energy_eV_per_atom": -2.623, "structure_is_from": "our own calculations"}, {"formula": "Al2GeO5", "space_group": "P-1", "share_of_atoms": 0.41, "formation_energy_eV_per_atom": -2.762, "structure_is_by_analogy": true}], "energy_above_that_mixture_meV_per_atom": 12}, "notes_on_the_results": {"notes": ["Through its 6 O, Sr shares corners with 6 Al and 6 Ge. Through its 4 O, Al shares corners with 3 Sr and 4 Ge. Through its 4 O, Ge shares corners with 3 Sr and 4 Al.", "Another structure of this formula, one built by analogy with a form of BaAl₂Ge₂O₈, in space group C2/c, is level with the crystal, and has nearly the same volume.", "No moments survive from a start with parallel spins.", "The band gap is indirect, from a point near k = (0.67, −0.33, 0.42) to Γ. The least direct gap lies at Γ. Here k is in the reciprocal axes of the conventional cell."]}, "run_times": {"relaxation_and_ground_state": ["The learned potential PET-MAD, first guess at the structure, which DFT may not use (13 atoms): 13 s on 4 vCPUs (AMD EPYC).", "r²SCAN single point, 2 runs (13 atoms): 9 s (48 k-points, spin-polarised) and 17 s (192 k-points) on 4 vCPUs (AMD EPYC).", "r²SCAN relaxation (13 atoms, 48 k-points, 5 steps): 9 s on 4 vCPUs (AMD EPYC).", "r²SCAN single point with band energies, 2 runs (13 atoms, 48 k-points): 11 s (bands at 17 k-points) and 14 s (bands at 73 k-points) on 4 vCPUs (AMD EPYC).", "Together these used 4.9 vCPU-minutes."]}}